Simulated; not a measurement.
{"material": "amorphous La₀.₇Mg₀.₃O₁.₃₅ on GaN", "family": "amorphous insulators on GaN and silicon carbide", "design": {"channel": "GaN", "host": "La", "guest": "Mg", "share": 0.3, "nitrogen": 0}, "what": "one periodic stack of amorphous La₀.₇Mg₀.₃O₁.₃₅ and GaN(0001), with two interfaces", "formula": "Ga120La30Mg13H18N120O67", "method": "Quenched from the melt with the learned potential PET-MAD, and partly relaxed in r²SCAN with the channel's inner planes held. The barriers use this stack's line-up, HSE06 edges for the channel, and dielectric-dependent PBE0 edges for the vibrating glass. The channel is two mirrored halves, whose backs are capped with hydrogen and face each other across a gap.", "check_against_measurements": {"summary": "Barriers for holes were compared with 18 photoemission values from three groups, mostly of simple oxides on GaN. A change of insulator within one group's values was 0.63 eV off, against 1.03 eV for predicting no change, but among the metal oxides alone it was hardly better than predicting no change. Barriers for electrons failed the same check (1.6 eV off, no better than no change), and oxynitrides, the interface's own dipole and the other properties are unchecked.", "properties": {"barrier for holes": {"bar": "missed, with an error in a change of 0.63 eV, where 0.5 was allowed and predicting no change gives 1.03", "least_change_taken_as_resolved": "0.65 eV"}}, "failed": {"barrier for electrons": "an error in a change of 1.63 eV, against a bar of 0.50 and 1.60 for predicting no change"}}, "known_limit": "Against 12 measured cases on GaN and SiC, ten of this method's conduction edges were within about 0.8 eV, as often high as low. MgO's was about 3 eV too low, and that of an oxide of Al and Ti 1.5 eV too high. So a change in the barrier for electrons between insulators was no better than predicting none.", "caveats": ["By our own rule, a cell is partly crystallised if its cations' strongest Bragg peak is over half a perfect crystal's. Glassy ones have 0.15 to 0.4 of it, and some lie between.", "The hybrid's gaps of these glasses can miss those of real films by about 2 eV either way. Silica's is 9.9 eV against a measured 8.9 (Afanas'ev and Stesmans, 2000), and MgO's barriers on GaN are 2.3 eV for holes and 0.1 for electrons, against a measured 1.2 and 2.8 (Supardan and colleagues, 2019)."], "against_photoemission": "This very pair wasn't compared. In the check's La₂O₃ on GaN, the barrier for holes is 0.97 eV below one group's measured value. This design may miss by another amount.", "quench_ps": 13.8, "partly_crystallised": false, "strongest_bragg_peak_of_the_cations": 0.299, "barriers_ev": {"electrons": 1.212, "holes": 0.822}, "r2scan_gap_at_one_k_point_ev": 2.333, "largest_force_left_ev_angstrom": 0.197, "structure_from_learned_potential": {"lattice_angstrom": [[9.567, 5.524, 0.0], [-9.567, 5.524, 0.0], [0.0, 0.0, 46.403]], "sites_fractional": [["Ga", 0.006, 0.5017, 0.6041], ["Ga", 0.1751, 0.8343, 0.6008], ["Ga", 0.996, 0.9895, 0.606], ["Ga", 0.1711, 0.3318, 0.6058], ["Ga", 0.3336, 0.6665, 0.6067], ["Ga", 0.3294, 0.1616, 0.6044], ["Ga", 0.503, 0.5087, 0.6035], ["Ga", 0.6685, 0.8355, 0.595], ["Ga", 0.5041, 0.9992, 0.6073], ["Ga", 0.6588, 0.3313, 0.6056], ["Ga", 0.8371, 0.6603, 0.6039], ["Ga", 0.8342, 0.1708, 0.6058], ["N", 0.1707, 0.6646, 0.5894], ["N", 0.3436, 0.0046, 0.5899], ["N", 0.1611, 0.1601, 0.5917], ["N", 0.333, 0.5007, 0.5908], ["N", 0.4994, 0.8328, 0.591], ["N", 0.4952, 0.3354, 0.5911], ["N", 0.6744, 0.6705, 0.5895], ["N", 0.8359, 0.0042, 0.5908], ["N", 0.6662, 0.1666, 0.592], ["N", 0.8323, 0.4924, 0.5909], ["N", 0.0018, 0.8293, 0.5903], ["N", 0.0033, 0.3318, 0.5915], ["Ga", 0.167, 0.6655, 0.5481], ["Ga", 0.3356, 0.0016, 0.5483], ["Ga", 0.1662, 0.1662, 0.5493], ["Ga", 0.3325, 0.5, 0.549], ["Ga", 0.4965, 0.8333, 0.548], ["Ga", 0.4994, 0.3331, 0.5489], ["Ga", 0.6676, 0.6648, 0.5471], ["Ga", 0.8367, 0.0036, 0.5479], ["Ga", 0.6663, 0.1666, 0.5495], ["Ga", 0.8332, 0.4982, 0.5488], ["Ga", 0.0001, 0.8331, 0.5484], ["Ga", 0.0009, 0.3334, 0.5492], ["N", 0.0, 0.5, 0.5349], ["N", 0.1667, 0.8333, 0.5349], ["N", 0.0, 0.0, 0.5349], ["N", 0.1667, 0.3333, 0.5349], ["N", 0.3333, 0.6667, 0.5349], ["N", 0.3333, 0.1667, 0.5349], ["N", 0.5, 0.5, 0.5349], ["N", 0.6667, 0.8333, 0.5349], ["N", 0.5, 0.0, 0.5349], ["N", 0.6667, 0.3333, 0.5349], ["N", 0.8333, 0.6667, 0.5349], ["N", 0.8333, 0.1667, 0.5349], ["Ga", 0.0, 0.5, 0.4927], ["Ga", 0.1667, 0.8333, 0.4927], ["Ga", 0.0, 0.0, 0.4927], ["Ga", 0.1667, 0.3333, 0.4927], ["Ga", 0.3333, 0.6667, 0.4927], ["Ga", 0.3333, 0.1667, 0.4927], ["Ga", 0.5, 0.5, 0.4927], ["Ga", 0.6667, 0.8333, 0.4927], ["Ga", 0.5, 0.0, 0.4927], ["Ga", 0.6667, 0.3333, 0.4927], ["Ga", 0.8333, 0.6667, 0.4927], ["Ga", 0.8333, 0.1667, 0.4927], ["N", 0.1667, 0.6667, 0.4789], ["N", 0.3333, 1.0, 0.4789], ["N", 0.1667, 0.1667, 0.4789], ["N", 0.3333, 0.5, 0.4789], ["N", 0.5, 0.8333, 0.4789], ["N", 0.5, 0.3333, 0.4789], ["N", 0.6667, 0.6667, 0.4789], ["N", 0.8333, 1.0, 0.4789], ["N", 0.6667, 0.1667, 0.4789], ["N", 0.8333, 0.5, 0.4789], ["N", 0.0, 0.8333, 0.4789], ["N", 1.0, 0.3333, 0.4789], ["Ga", 0.1667, 0.6667, 0.4367], ["Ga", 0.3333, 1.0, 0.4367], ["Ga", 0.1667, 0.1667, 0.4367], ["Ga", 0.3333, 0.5, 0.4367], ["Ga", 0.5, 0.8333, 0.4367], ["Ga", 0.5, 0.3333, 0.4367], ["Ga", 0.6667, 0.6667, 0.4367], ["Ga", 0.8333, 1.0, 0.4367], ["Ga", 0.6667, 0.1667, 0.4367], ["Ga", 0.8333, 0.5, 0.4367], ["Ga", 0.0, 0.8333, 0.4367], ["Ga", 1.0, 0.3333, 0.4367], ["N", 0.0, 0.5, 0.4229], ["N", 0.1667, 0.8333, 0.4229], ["N", 0.0, 0.0, 0.4229], ["N", 0.1667, 0.3333, 0.4229], ["N", 0.3333, 0.6667, 0.4229], ["N", 0.3333, 0.1667, 0.4229], ["N", 0.5, 0.5, 0.4229], ["N", 0.6667, 0.8333, 0.4229], ["N", 0.5, 0.0, 0.4229], ["N", 0.6667, 0.3333, 0.4229], ["N", 0.8333, 0.6667, 0.4229], ["N", 0.8333, 0.1667, 0.4229], ["Ga", 0.0, 0.5, 0.3808], ["Ga", 0.1667, 0.8333, 0.3808], ["Ga", 0.0, 0.0, 0.3808], ["Ga", 0.1667, 0.3333, 0.3808], ["Ga", 0.3333, 0.6667, 0.3808], ["Ga", 0.3333, 0.1667, 0.3808], ["Ga", 0.5, 0.5, 0.3808], ["Ga", 0.6667, 0.8333, 0.3808], ["Ga", 0.5, 0.0, 0.3808], ["Ga", 0.6667, 0.3333, 0.3808], ["Ga", 0.8333, 0.6667, 0.3808], ["Ga", 0.8333, 0.1667, 0.3808], ["N", 0.1667, 0.6667, 0.367], ["N", 0.3333, 1.0, 0.367], ["N", 0.1667, 0.1667, 0.367], ["N", 0.3333, 0.5, 0.367], ["N", 0.5, 0.8333, 0.367], ["N", 0.5, 0.3333, 0.367], ["N", 0.6667, 0.6667, 0.367], ["N", 0.8333, 1.0, 0.367], ["N", 0.6667, 0.1667, 0.367], ["N", 0.8333, 0.5, 0.367], ["N", 0.0, 0.8333, 0.367], ["N", 1.0, 0.3333, 0.367], ["H", 0.3333, 1.0, 0.345], ["H", 0.1667, 0.1667, 0.345], ["H", 0.3333, 0.5, 0.345], ["H", 0.5, 0.8333, 0.345], ["H", 0.6667, 0.6667, 0.345], ["H", 0.6667, 0.1667, 0.345], ["H", 0.8333, 0.5, 0.345], ["H", 0.0, 0.8333, 0.345], ["H", 1.0, 0.3333, 0.345], ["Ga", 0.9965, 0.5027, 0.9976], ["Ga", 0.1731, 0.8391, 0.999], ["Ga", 0.9941, 0.9921, 0.9992], ["Ga", 0.1572, 0.3311, 0.0005], ["Ga", 0.3352, 0.6645, 0.9988], ["Ga", 0.3295, 0.1769, 0.9999], ["Ga", 0.5091, 0.5064, 0.0009], ["Ga", 0.6649, 0.836, 0.014], ["Ga", 0.4978, 0.0038, 0.9982], ["Ga", 0.6637, 0.3308, 0.0009], ["Ga", 0.8367, 0.6672, 0.001], ["Ga", 0.8308, 0.163, 0.9992], ["N", 0.1693, 0.668, 0.0124], ["N", 0.3354, 0.0091, 0.0131], ["N", 0.1563, 0.1633, 0.0137], ["N", 0.3334, 0.4972, 0.0128], ["N", 0.4958, 0.8355, 0.0143], ["N", 0.5001, 0.3371, 0.0145], ["N", 0.6713, 0.6707, 0.0163], ["N", 0.8353, 0.0017, 0.0156], ["N", 0.6651, 0.1633, 0.0137], ["N", 0.8305, 0.4985, 0.0141], ["N", 0.0046, 0.8335, 0.0139], ["N", 0.9926, 0.3343, 0.0134], ["Ga", 0.166, 0.6664, 0.055], ["Ga", 0.3334, 0.0015, 0.0554], ["Ga", 0.1657, 0.1663, 0.0557], ["Ga", 0.3332, 0.4994, 0.0555], ["Ga", 0.4946, 0.8337, 0.0573], ["Ga", 0.5, 0.3331, 0.0562], ["Ga", 0.6674, 0.6632, 0.0582], ["Ga", 0.8385, 0.0049, 0.0577], ["Ga", 0.6665, 0.166, 0.0556], ["Ga", 0.8335, 0.4992, 0.0558], ["Ga", 0.0013, 0.8337, 0.0558], ["Ga", 0.9989, 0.3343, 0.0555], ["N", 0.0, 0.5, 0.0698], ["N", 0.1667, 0.8333, 0.0698], ["N", 0.0, 0.0, 0.0698], ["N", 0.1667, 0.3333, 0.0698], ["N", 0.3333, 0.6667, 0.0698], ["N", 0.3333, 0.1667, 0.0698], ["N", 0.5, 0.5, 0.0698], ["N", 0.6667, 0.8333, 0.0698], ["N", 0.5, 0.0, 0.0698], ["N", 0.6667, 0.3333, 0.0698], ["N", 0.8333, 0.6667, 0.0698], ["N", 0.8333, 0.1667, 0.0698], ["Ga", 0.0, 0.5, 0.1119], ["Ga", 0.1667, 0.8333, 0.1119], ["Ga", 0.0, 0.0, 0.1119], ["Ga", 0.1667, 0.3333, 0.1119], ["Ga", 0.3333, 0.6667, 0.1119], ["Ga", 0.3333, 0.1667, 0.1119], ["Ga", 0.5, 0.5, 0.1119], ["Ga", 0.6667, 0.8333, 0.1119], ["Ga", 0.5, 0.0, 0.1119], ["Ga", 0.6667, 0.3333, 0.1119], ["Ga", 0.8333, 0.6667, 0.1119], ["Ga", 0.8333, 0.1667, 0.1119], ["N", 0.1667, 0.6667, 0.1257], ["N", 0.3333, 1.0, 0.1257], ["N", 0.1667, 0.1667, 0.1257], ["N", 0.3333, 0.5, 0.1257], ["N", 0.5, 0.8333, 0.1257], ["N", 0.5, 0.3333, 0.1257], ["N", 0.6667, 0.6667, 0.1257], ["N", 0.8333, 1.0, 0.1257], ["N", 0.6667, 0.1667, 0.1257], ["N", 0.8333, 0.5, 0.1257], ["N", 0.0, 0.8333, 0.1257], ["N", 1.0, 0.3333, 0.1257], ["Ga", 0.1667, 0.6667, 0.1679], ["Ga", 0.3333, 1.0, 0.1679], ["Ga", 0.1667, 0.1667, 0.1679], ["Ga", 0.3333, 0.5, 0.1679], ["Ga", 0.5, 0.8333, 0.1679], ["Ga", 0.5, 0.3333, 0.1679], ["Ga", 0.6667, 0.6667, 0.1679], ["Ga", 0.8333, 1.0, 0.1679], ["Ga", 0.6667, 0.1667, 0.1679], ["Ga", 0.8333, 0.5, 0.1679], ["Ga", 0.0, 0.8333, 0.1679], ["Ga", 1.0, 0.3333, 0.1679], ["N", 0.0, 0.5, 0.1817], ["N", 0.1667, 0.8333, 0.1817], ["N", 0.0, 0.0, 0.1817], ["N", 0.1667, 0.3333, 0.1817], ["N", 0.3333, 0.6667, 0.1817], ["N", 0.3333, 0.1667, 0.1817], ["N", 0.5, 0.5, 0.1817], ["N", 0.6667, 0.8333, 0.1817], ["N", 0.5, 0.0, 0.1817], ["N", 0.6667, 0.3333, 0.1817], ["N", 0.8333, 0.6667, 0.1817], ["N", 0.8333, 0.1667, 0.1817], ["Ga", 0.0, 0.5, 0.2239], ["Ga", 0.1667, 0.8333, 0.2239], ["Ga", 0.0, 0.0, 0.2239], ["Ga", 0.1667, 0.3333, 0.2239], ["Ga", 0.3333, 0.6667, 0.2239], ["Ga", 0.3333, 0.1667, 0.2239], ["Ga", 0.5, 0.5, 0.2239], ["Ga", 0.6667, 0.8333, 0.2239], ["Ga", 0.5, 0.0, 0.2239], ["Ga", 0.6667, 0.3333, 0.2239], ["Ga", 0.8333, 0.6667, 0.2239], ["Ga", 0.8333, 0.1667, 0.2239], ["N", 0.1667, 0.6667, 0.2377], ["N", 0.3333, 1.0, 0.2377], ["N", 0.1667, 0.1667, 0.2377], ["N", 0.3333, 0.5, 0.2377], ["N", 0.5, 0.8333, 0.2377], ["N", 0.5, 0.3333, 0.2377], ["N", 0.6667, 0.6667, 0.2377], ["N", 0.8333, 1.0, 0.2377], ["N", 0.6667, 0.1667, 0.2377], ["N", 0.8333, 0.5, 0.2377], ["N", 0.0, 0.8333, 0.2377], ["N", 1.0, 0.3333, 0.2377], ["H", 0.3333, 1.0, 0.2597], ["H", 0.1667, 0.1667, 0.2597], ["H", 0.3333, 0.5, 0.2597], ["H", 0.5, 0.8333, 0.2597], ["H", 0.6667, 0.6667, 0.2597], ["H", 0.6667, 0.1667, 0.2597], ["H", 0.8333, 0.5, 0.2597], ["H", 0.0, 0.8333, 0.2597], ["H", 1.0, 0.3333, 0.2597], ["O", 0.6356, 0.4079, 0.7459], ["O", 0.8092, 0.1173, 0.9604], ["La", 0.8082, 0.169, 0.7363], ["La", 0.0072, 0.1451, 0.6734], ["O", 0.078, 0.5445, 0.8565], ["La", 0.2887, 0.7388, 0.8574], ["O", 0.6269, 0.8953, 0.9062], ["Mg", 0.2493, 0.8393, 0.7314], ["O", 0.8959, 0.5704, 0.8997], ["O", 0.4931, 0.9969, 0.9578], ["Mg", 0.3471, 0.9998, 0.6596], ["La", 0.1171, 0.8289, 0.7914], ["O", 0.4428, 0.8813, 0.7332], ["O", 0.6277, 0.3249, 0.6451], ["O", 0.4197, 0.248, 0.7889], ["O", 0.9848, 0.5234, 0.9588], ["O", 0.8307, 0.1746, 0.6459], ["O", 0.6154, 0.1945, 0.9063], ["O", 0.5307, 0.5514, 0.6419], ["La", 0.0328, 0.2965, 0.8588], ["O", 0.9784, 0.2476, 0.8079], ["O", 0.2013, 0.8639, 0.9594], ["O", 0.7968, 0.3818, 0.8401], ["O", 0.0383, 0.9794, 0.8083], ["O", 0.6606, 0.1841, 0.7784], ["La", 0.426, 0.7768, 0.7792], ["O", 0.2465, 0.3941, 0.7719], ["La", 0.4499, 0.4562, 0.7417], ["La", 0.0813, 0.1504, 0.7757], ["La", 0.3452, 0.4557, 0.9388], ["O", 0.0259, 0.5133, 0.6437], ["O", 0.554, 0.5549, 0.9622], ["O", 0.8303, 0.6389, 0.6434], ["La", 0.3779, 0.125, 0.9276], ["O", 0.1653, 0.6816, 0.7586], ["O", 0.2406, 0.9323, 0.6961], ["O", 0.2505, 0.5597, 0.7018], ["La", 0.6577, 0.7596, 0.8694], ["La", 0.0481, 0.4955, 0.9159], ["Mg", 0.6431, 0.2794, 0.8677], ["O", 0.3647, 0.2489, 0.7145], ["Mg", 0.0779, 0.4853, 0.7223], ["La", 0.4875, 0.1512, 0.745], ["O", 0.8438, 0.0383, 0.8586], ["La", 0.3807, 0.1045, 0.8286], ["La", 0.0099, 0.7959, 0.93], ["O", 0.2341, 0.9879, 0.7537], ["O", 0.818, 0.9952, 0.7671], ["La", 0.67, 0.3993, 0.8011], ["Mg", 0.9076, 0.5771, 0.8564], ["La", 0.6854, 0.8185, 0.9472], ["Mg", 0.3384, 0.814, 0.9422], ["Mg", 0.1818, 0.4999, 0.6616], ["Mg", 0.6735, 0.1609, 0.9441], ["La", 0.7854, 0.7886, 0.7985], ["La", 0.4425, 0.751, 0.6909], ["La", 0.05, 0.4815, 0.795], ["O", 0.2353, 0.7318, 0.9064], ["La", 0.037, 0.7504, 0.6695], ["O", 0.9491, 0.9473, 0.6444], ["La", 0.8279, 0.3789, 0.6711], ["O", 0.0389, 0.085, 0.7229], ["O", 0.9055, 0.5945, 0.7943], ["O", 0.6416, 0.3031, 0.9619], ["Mg", 0.8652, 0.9034, 0.729], ["O", 0.3171, 0.2224, 0.962], ["O", 0.5096, 0.9847, 0.6478], ["O", 0.343, 0.6658, 0.6459], ["O", 0.9493, 0.9578, 0.9601], ["O", 0.9798, 0.5706, 0.7024], ["O", 0.4568, 0.3538, 0.911], ["La", 0.4463, 0.3527, 0.6667], ["O", 0.8651, 0.7595, 0.7022], ["O", 0.3701, 0.9146, 0.8014], ["O", 0.5775, 0.0878, 0.8511], ["O", 0.1865, 0.3355, 0.6462], ["O", 0.6576, 0.1808, 0.7033], ["O", 0.9156, 0.8055, 0.7592], ["O", 0.6093, 0.8356, 0.8167], ["O", 0.1889, 0.3579, 0.8992], ["O", 0.3174, 0.147, 0.6443], ["O", 0.1839, 0.8787, 0.8458], ["Mg", 0.3671, 0.3592, 0.8754], ["O", 0.2089, 0.8442, 0.6387], ["La", 0.0376, 0.9725, 0.8584], ["La", 0.6942, 0.4844, 0.9305], ["O", 0.7486, 0.9598, 0.6944], ["O", 0.8466, 0.7344, 0.847], ["O", 0.7511, 0.731, 0.9119], ["O", 0.4393, 0.5601, 0.8625], ["O", 0.939, 0.3966, 0.7527], ["La", 0.7232, 0.7473, 0.6663], ["La", 0.7266, 0.0801, 0.8155], ["La", 0.0133, 0.1535, 0.9308], ["O", 0.1291, 0.0224, 0.9069], ["O", 0.2174, 0.231, 0.8464], ["O", 0.3715, 0.6749, 0.9596], ["O", 0.1313, 0.34, 0.9611], ["O", 0.8316, 0.6743, 0.9622], ["La", 0.3783, 0.4518, 0.8161], ["O", 0.5435, 0.6139, 0.7038], ["Mg", 0.1991, 0.0599, 0.7181], ["O", 0.9694, 0.306, 0.6984], ["La", 0.8611, 0.5914, 0.7403], ["Mg", 0.702, 0.0796, 0.8868], ["Mg", 0.6726, 0.063, 0.672], ["O", 0.8948, 0.2415, 0.9006], ["O", 0.5794, 0.5706, 0.7876], ["O", 0.2845, 0.6098, 0.8132], ["O", 0.5142, 0.3314, 0.8482]]}, "structure_after_r2scan": {"lattice_angstrom": [[9.567, 5.524, 0.0], [-9.567, 5.524, 0.0], [0.0, 0.0, 46.403]], "sites_fractional": [["Ga", 0.0048, 0.5011, 0.6042], ["Ga", 0.1731, 0.8335, 0.6014], ["Ga", 0.9944, 0.9887, 0.6049], ["Ga", 0.1727, 0.3334, 0.6059], ["Ga", 0.3316, 0.6628, 0.6073], ["Ga", 0.3284, 0.1613, 0.6047], ["Ga", 0.5048, 0.5092, 0.6034], ["Ga", 0.6684, 0.8339, 0.5953], ["Ga", 0.5032, 0.998, 0.6071], ["Ga", 0.6564, 0.3315, 0.6056], ["Ga", 0.8407, 0.6617, 0.6042], ["Ga", 0.8354, 0.1691, 0.6054], ["N", 0.1703, 0.6643, 0.5897], ["N", 0.3426, 0.0038, 0.5901], ["N", 0.1607, 0.1605, 0.5916], ["N", 0.3345, 0.5005, 0.5906], ["N", 0.4984, 0.8307, 0.5913], ["N", 0.4937, 0.3345, 0.5908], ["N", 0.6767, 0.6704, 0.5894], ["N", 0.8345, 0.0032, 0.5899], ["N", 0.6664, 0.1668, 0.5922], ["N", 0.8313, 0.4917, 0.5908], ["N", 0.0024, 0.8299, 0.5896], ["N", 0.0042, 0.3321, 0.5914], ["Ga", 0.1671, 0.6657, 0.5485], ["Ga", 0.3354, 0.0015, 0.5487], ["Ga", 0.1662, 0.1665, 0.5494], ["Ga", 0.3326, 0.5, 0.5491], ["Ga", 0.4963, 0.833, 0.5484], ["Ga", 0.499, 0.3329, 0.549], ["Ga", 0.6681, 0.665, 0.5473], ["Ga", 0.8361, 0.0033, 0.5477], ["Ga", 0.6662, 0.1667, 0.5498], ["Ga", 0.833, 0.4981, 0.549], ["Ga", 0.0001, 0.833, 0.5483], ["Ga", 0.0012, 0.3335, 0.5494], ["N", 0.0, 0.5, 0.5349], ["N", 0.1667, 0.8333, 0.5349], ["N", 0.0, 0.0, 0.5349], ["N", 0.1667, 0.3333, 0.5349], ["N", 0.3333, 0.6667, 0.5349], ["N", 0.3333, 0.1667, 0.5349], ["N", 0.5, 0.5, 0.5349], ["N", 0.6667, 0.8333, 0.5349], ["N", 0.5, 0.0, 0.5349], ["N", 0.6667, 0.3333, 0.5349], ["N", 0.8333, 0.6667, 0.5349], ["N", 0.8333, 0.1667, 0.5349], ["Ga", 0.0, 0.5, 0.4927], ["Ga", 0.1667, 0.8333, 0.4927], ["Ga", 0.0, 0.0, 0.4927], ["Ga", 0.1667, 0.3333, 0.4927], ["Ga", 0.3333, 0.6667, 0.4927], ["Ga", 0.3333, 0.1667, 0.4927], ["Ga", 0.5, 0.5, 0.4927], ["Ga", 0.6667, 0.8333, 0.4927], ["Ga", 0.5, 0.0, 0.4927], ["Ga", 0.6667, 0.3333, 0.4927], ["Ga", 0.8333, 0.6667, 0.4927], ["Ga", 0.8333, 0.1667, 0.4927], ["N", 0.1667, 0.6667, 0.4789], ["N", 0.3333, 1.0, 0.4789], ["N", 0.1667, 0.1667, 0.4789], ["N", 0.3333, 0.5, 0.4789], ["N", 0.5, 0.8333, 0.4789], ["N", 0.5, 0.3333, 0.4789], ["N", 0.6667, 0.6667, 0.4789], ["N", 0.8333, 1.0, 0.4789], ["N", 0.6667, 0.1667, 0.4789], ["N", 0.8333, 0.5, 0.4789], ["N", 0.0, 0.8333, 0.4789], ["N", 1.0, 0.3333, 0.4789], ["Ga", 0.1667, 0.6667, 0.4367], ["Ga", 0.3333, 1.0, 0.4367], ["Ga", 0.1667, 0.1667, 0.4367], ["Ga", 0.3333, 0.5, 0.4367], ["Ga", 0.5, 0.8333, 0.4367], ["Ga", 0.5, 0.3333, 0.4367], ["Ga", 0.6667, 0.6667, 0.4367], ["Ga", 0.8333, 1.0, 0.4367], ["Ga", 0.6667, 0.1667, 0.4367], ["Ga", 0.8333, 0.5, 0.4367], ["Ga", 0.0, 0.8333, 0.4367], ["Ga", 1.0, 0.3333, 0.4367], ["N", 0.0, 0.5, 0.4229], ["N", 0.1667, 0.8333, 0.4229], ["N", 0.0, 0.0, 0.4229], ["N", 0.1667, 0.3333, 0.4229], ["N", 0.3333, 0.6667, 0.4229], ["N", 0.3333, 0.1667, 0.4229], ["N", 0.5, 0.5, 0.4229], ["N", 0.6667, 0.8333, 0.4229], ["N", 0.5, 0.0, 0.4229], ["N", 0.6667, 0.3333, 0.4229], ["N", 0.8333, 0.6667, 0.4229], ["N", 0.8333, 0.1667, 0.4229], ["Ga", 0.0, 0.5, 0.3808], ["Ga", 0.1667, 0.8333, 0.3808], ["Ga", 0.0, 0.0, 0.3808], ["Ga", 0.1667, 0.3333, 0.3808], ["Ga", 0.3333, 0.6667, 0.3808], ["Ga", 0.3333, 0.1667, 0.3808], ["Ga", 0.5, 0.5, 0.3808], ["Ga", 0.6667, 0.8333, 0.3808], ["Ga", 0.5, 0.0, 0.3808], ["Ga", 0.6667, 0.3333, 0.3808], ["Ga", 0.8333, 0.6667, 0.3808], ["Ga", 0.8333, 0.1667, 0.3808], ["N", 0.1667, 0.6667, 0.367], ["N", 0.3333, 1.0, 0.367], ["N", 0.1667, 0.1667, 0.367], ["N", 0.3333, 0.5, 0.367], ["N", 0.5, 0.8333, 0.367], ["N", 0.5, 0.3333, 0.367], ["N", 0.6667, 0.6667, 0.367], ["N", 0.8333, 1.0, 0.367], ["N", 0.6667, 0.1667, 0.367], ["N", 0.8333, 0.5, 0.367], ["N", 0.0, 0.8333, 0.367], ["N", 1.0, 0.3333, 0.367], ["H", 0.3333, 1.0, 0.345], ["H", 0.1667, 0.1667, 0.345], ["H", 0.3333, 0.5, 0.345], ["H", 0.5, 0.8333, 0.345], ["H", 0.6667, 0.6667, 0.345], ["H", 0.6667, 0.1667, 0.345], ["H", 0.8333, 0.5, 0.345], ["H", 0.0, 0.8333, 0.345], ["H", 1.0, 0.3333, 0.345], ["Ga", 0.0001, 0.504, 0.9983], ["Ga", 0.1712, 0.839, 0.9986], ["Ga", 0.9925, 0.9916, 0.9989], ["Ga", 0.1534, 0.3252, 0.0015], ["Ga", 0.3349, 0.6654, 0.9988], ["Ga", 0.331, 0.1755, 0.0001], ["Ga", 0.5072, 0.5046, 0.0006], ["Ga", 0.6669, 0.8368, 0.0134], ["Ga", 0.4976, 0.0051, 0.9975], ["Ga", 0.6681, 0.3334, 0.9999], ["Ga", 0.8353, 0.6649, 0.0004], ["Ga", 0.827, 0.1617, 0.9991], ["N", 0.1716, 0.6709, 0.013], ["N", 0.3349, 0.0076, 0.0132], ["N", 0.1571, 0.1604, 0.0142], ["N", 0.3311, 0.4958, 0.0127], ["N", 0.4975, 0.8366, 0.0141], ["N", 0.5031, 0.3377, 0.0143], ["N", 0.6703, 0.6699, 0.0158], ["N", 0.836, 0.003, 0.0159], ["N", 0.6634, 0.1641, 0.0138], ["N", 0.8333, 0.4992, 0.0144], ["N", 0.0023, 0.8322, 0.0136], ["N", 0.9906, 0.3325, 0.0138], ["Ga", 0.1664, 0.6672, 0.055], ["Ga", 0.3333, 0.0011, 0.0551], ["Ga", 0.1657, 0.1656, 0.0558], ["Ga", 0.3328, 0.4992, 0.0553], ["Ga", 0.4951, 0.8341, 0.0569], ["Ga", 0.5006, 0.3332, 0.0558], ["Ga", 0.6675, 0.6633, 0.0577], ["Ga", 0.8384, 0.005, 0.0576], ["Ga", 0.666, 0.1663, 0.0554], ["Ga", 0.8336, 0.4992, 0.0557], ["Ga", 0.001, 0.8335, 0.0554], ["Ga", 0.9982, 0.334, 0.0555], ["N", 0.0, 0.5, 0.0698], ["N", 0.1667, 0.8333, 0.0698], ["N", 0.0, 0.0, 0.0698], ["N", 0.1667, 0.3333, 0.0698], ["N", 0.3333, 0.6667, 0.0698], ["N", 0.3333, 0.1667, 0.0698], ["N", 0.5, 0.5, 0.0698], ["N", 0.6667, 0.8333, 0.0698], ["N", 0.5, 0.0, 0.0698], ["N", 0.6667, 0.3333, 0.0698], ["N", 0.8333, 0.6667, 0.0698], ["N", 0.8333, 0.1667, 0.0698], ["Ga", 0.0, 0.5, 0.1119], ["Ga", 0.1667, 0.8333, 0.1119], ["Ga", 0.0, 0.0, 0.1119], ["Ga", 0.1667, 0.3333, 0.1119], ["Ga", 0.3333, 0.6667, 0.1119], ["Ga", 0.3333, 0.1667, 0.1119], ["Ga", 0.5, 0.5, 0.1119], ["Ga", 0.6667, 0.8333, 0.1119], ["Ga", 0.5, 0.0, 0.1119], ["Ga", 0.6667, 0.3333, 0.1119], ["Ga", 0.8333, 0.6667, 0.1119], ["Ga", 0.8333, 0.1667, 0.1119], ["N", 0.1667, 0.6667, 0.1257], ["N", 0.3333, 1.0, 0.1257], ["N", 0.1667, 0.1667, 0.1257], ["N", 0.3333, 0.5, 0.1257], ["N", 0.5, 0.8333, 0.1257], ["N", 0.5, 0.3333, 0.1257], ["N", 0.6667, 0.6667, 0.1257], ["N", 0.8333, 1.0, 0.1257], ["N", 0.6667, 0.1667, 0.1257], ["N", 0.8333, 0.5, 0.1257], ["N", 0.0, 0.8333, 0.1257], ["N", 1.0, 0.3333, 0.1257], ["Ga", 0.1667, 0.6667, 0.1679], ["Ga", 0.3333, 1.0, 0.1679], ["Ga", 0.1667, 0.1667, 0.1679], ["Ga", 0.3333, 0.5, 0.1679], ["Ga", 0.5, 0.8333, 0.1679], ["Ga", 0.5, 0.3333, 0.1679], ["Ga", 0.6667, 0.6667, 0.1679], ["Ga", 0.8333, 1.0, 0.1679], ["Ga", 0.6667, 0.1667, 0.1679], ["Ga", 0.8333, 0.5, 0.1679], ["Ga", 0.0, 0.8333, 0.1679], ["Ga", 1.0, 0.3333, 0.1679], ["N", 0.0, 0.5, 0.1817], ["N", 0.1667, 0.8333, 0.1817], ["N", 0.0, 0.0, 0.1817], ["N", 0.1667, 0.3333, 0.1817], ["N", 0.3333, 0.6667, 0.1817], ["N", 0.3333, 0.1667, 0.1817], ["N", 0.5, 0.5, 0.1817], ["N", 0.6667, 0.8333, 0.1817], ["N", 0.5, 0.0, 0.1817], ["N", 0.6667, 0.3333, 0.1817], ["N", 0.8333, 0.6667, 0.1817], ["N", 0.8333, 0.1667, 0.1817], ["Ga", 0.0, 0.5, 0.2239], ["Ga", 0.1667, 0.8333, 0.2239], ["Ga", 0.0, 0.0, 0.2239], ["Ga", 0.1667, 0.3333, 0.2239], ["Ga", 0.3333, 0.6667, 0.2239], ["Ga", 0.3333, 0.1667, 0.2239], ["Ga", 0.5, 0.5, 0.2239], ["Ga", 0.6667, 0.8333, 0.2239], ["Ga", 0.5, 0.0, 0.2239], ["Ga", 0.6667, 0.3333, 0.2239], ["Ga", 0.8333, 0.6667, 0.2239], ["Ga", 0.8333, 0.1667, 0.2239], ["N", 0.1667, 0.6667, 0.2377], ["N", 0.3333, 1.0, 0.2377], ["N", 0.1667, 0.1667, 0.2377], ["N", 0.3333, 0.5, 0.2377], ["N", 0.5, 0.8333, 0.2377], ["N", 0.5, 0.3333, 0.2377], ["N", 0.6667, 0.6667, 0.2377], ["N", 0.8333, 1.0, 0.2377], ["N", 0.6667, 0.1667, 0.2377], ["N", 0.8333, 0.5, 0.2377], ["N", 0.0, 0.8333, 0.2377], ["N", 1.0, 0.3333, 0.2377], ["H", 0.3333, 1.0, 0.2597], ["H", 0.1667, 0.1667, 0.2597], ["H", 0.3333, 0.5, 0.2597], ["H", 0.5, 0.8333, 0.2597], ["H", 0.6667, 0.6667, 0.2597], ["H", 0.6667, 0.1667, 0.2597], ["H", 0.8333, 0.5, 0.2597], ["H", 0.0, 0.8333, 0.2597], ["H", 1.0, 0.3333, 0.2597], ["O", 0.6184, 0.3793, 0.7477], ["O", 0.7899, 0.1035, 0.9612], ["La", 0.837, 0.1599, 0.7324], ["La", 0.0219, 0.1405, 0.6722], ["O", 0.062, 0.5507, 0.8559], ["La", 0.2817, 0.7433, 0.8554], ["O", 0.6041, 0.8899, 0.9063], ["Mg", 0.2503, 0.8089, 0.729], ["O", 0.8796, 0.573, 0.9003], ["O", 0.4882, 0.999, 0.9574], ["Mg", 0.3421, 0.9985, 0.6598], ["La", 0.1052, 0.815, 0.7897], ["O", 0.4466, 0.8623, 0.7344], ["O", 0.6214, 0.3283, 0.6447], ["O", 0.3423, 0.2438, 0.7864], ["O", 0.0152, 0.5332, 0.9599], ["O", 0.8357, 0.1668, 0.6453], ["O", 0.5837, 0.1866, 0.905], ["O", 0.5386, 0.5572, 0.6414], ["La", 0.993, 0.2949, 0.859], ["O", 0.9576, 0.2373, 0.8073], ["O", 0.1931, 0.8659, 0.959], ["O", 0.7822, 0.3717, 0.8425], ["O", 0.0369, 0.9764, 0.8069], ["O", 0.5879, 0.1557, 0.7861], ["La", 0.4149, 0.7423, 0.7798], ["O", 0.2303, 0.4168, 0.7688], ["La", 0.4296, 0.4268, 0.7447], ["La", 0.0913, 0.1629, 0.7785], ["La", 0.3273, 0.4463, 0.9407], ["O", 0.019, 0.5071, 0.6436], ["O", 0.5433, 0.5507, 0.962], ["O", 0.8469, 0.646, 0.6433], ["La", 0.3563, 0.1148, 0.9261], ["O", 0.1353, 0.6566, 0.7565], ["O", 0.2454, 0.9273, 0.6969], ["O", 0.2163, 0.6347, 0.6996], ["La", 0.6453, 0.7582, 0.8694], ["La", 0.0413, 0.5065, 0.9149], ["Mg", 0.6114, 0.2592, 0.8654], ["O", 0.3619, 0.2314, 0.7134], ["Mg", 0.0687, 0.4917, 0.7243], ["La", 0.4943, 0.1317, 0.739], ["O", 0.8229, 0.0347, 0.8584], ["La", 0.376, 0.0868, 0.8185], ["La", 0.9932, 0.7962, 0.9302], ["O", 0.2497, 0.9709, 0.7542], ["O", 0.8056, 0.9824, 0.7654], ["La", 0.6628, 0.3926, 0.8017], ["Mg", 0.8908, 0.5738, 0.8567], ["La", 0.6582, 0.818, 0.9466], ["Mg", 0.3305, 0.8142, 0.9419], ["Mg", 0.1646, 0.4905, 0.6645], ["Mg", 0.6704, 0.1628, 0.941], ["La", 0.7796, 0.7817, 0.7982], ["La", 0.4442, 0.7457, 0.6898], ["La", 0.0436, 0.4724, 0.7944], ["O", 0.2291, 0.7377, 0.9059], ["La", 0.0464, 0.7258, 0.673], ["O", 0.9397, 0.9472, 0.6427], ["La", 0.8158, 0.3602, 0.6693], ["O", 0.0389, 0.081, 0.7236], ["O", 0.8919, 0.5843, 0.7955], ["O", 0.6662, 0.3175, 0.9609], ["Mg", 0.8689, 0.8952, 0.7298], ["O", 0.3258, 0.2243, 0.9627], ["O", 0.5075, 0.9825, 0.6475], ["O", 0.3331, 0.6505, 0.6461], ["O", 0.9389, 0.9529, 0.9606], ["O", 0.9286, 0.5265, 0.703], ["O", 0.4248, 0.3438, 0.9097], ["La", 0.436, 0.358, 0.6672], ["O", 0.869, 0.7527, 0.7025], ["O", 0.3439, 0.8627, 0.8043], ["O", 0.5623, 0.0698, 0.8499], ["O", 0.1924, 0.3386, 0.6462], ["O", 0.6696, 0.1644, 0.7021], ["O", 0.9143, 0.7962, 0.7591], ["O", 0.5999, 0.8197, 0.8165], ["O", 0.159, 0.3647, 0.9012], ["O", 0.3133, 0.147, 0.6444], ["O", 0.1899, 0.8988, 0.8457], ["Mg", 0.314, 0.3571, 0.8787], ["O", 0.1996, 0.8437, 0.6392], ["La", 0.036, 0.9798, 0.857], ["La", 0.6711, 0.4778, 0.9286], ["O", 0.7539, 0.9505, 0.6929], ["O", 0.8367, 0.7351, 0.8472], ["O", 0.7359, 0.7321, 0.9128], ["O", 0.4308, 0.5544, 0.8646], ["O", 0.9174, 0.372, 0.7528], ["La", 0.7349, 0.7448, 0.6664], ["La", 0.7085, 0.0636, 0.8137], ["La", 0.9863, 0.1455, 0.9298], ["O", 0.1107, 0.026, 0.9065], ["O", 0.1804, 0.2423, 0.8475], ["O", 0.3751, 0.6814, 0.9596], ["O", 0.1184, 0.3138, 0.9627], ["O", 0.8249, 0.6554, 0.9617], ["La", 0.3695, 0.4397, 0.8185], ["O", 0.5047, 0.5781, 0.703], ["Mg", 0.1965, 0.0446, 0.7208], ["O", 0.0141, 0.3274, 0.6958], ["La", 0.8394, 0.5736, 0.7411], ["Mg", 0.6764, 0.068, 0.8851], ["Mg", 0.676, 0.048, 0.6701], ["O", 0.8566, 0.2282, 0.9029], ["O", 0.5732, 0.5615, 0.7869], ["O", 0.2705, 0.5873, 0.8161], ["O", 0.4942, 0.3095, 0.8415]]}, "definitions": "The barrier for holes is the channel's valence edge less the insulator's, and that for electrons is the insulator's conduction edge less the channel's. By our own rule, the glass's valence edge passes over one filled level for every 20 anions, which in oxides usually puts it 0.2 to 0.7 eV under the highest, and with nitrogen can put it further. Its conduction edge passes over up to as many empty levels that are spread over fewer than ten atoms.", "run_times": ["r²SCAN and HSE06 on the channel's crystal (4 atoms): 11 s on 16 vCPUs (Intel Xeon).", "melt, quench and vibrations of the glass with PET-MAD, 6 runs (101 atoms): 1,826 to 1,907 s each on 4 vCPUs (AMD EPYC).", "r²SCAN relaxation of the glass in the DFT code, 6 runs (101 atoms): 114 to 884 s each on 16 vCPUs (AMD EPYC, Intel Xeon).", "levels of the glass in the DFT code, once with HSE06 and twice with dielectric-dependent PBE0, 6 runs (101 atoms): 288 to 979 s each on 16 vCPUs (AMD EPYC, Intel Xeon).", "melt and quench of the insulator on the channel with PET-MAD, 10 runs (278 atoms): 1,126 to 1,823 s each on 16 vCPUs (AMD EPYC, Intel Xeon).", "r²SCAN relaxation of the stack in the DFT code, 10 runs (368 atoms): 486 to 1,541 s each on 16 vCPUs (Intel Xeon)."]}